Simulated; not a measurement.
{"formula": "Sc5ZrAl4", "space_group": "P4/mmm", "property": "plasma frequency and Fermi velocity", "method": {"name": "r²SCAN", "program": "The DFT code and BoltzTraP2 26.3.1", "known_error": "In our tests on 28 metals, its plasma frequencies missed the measured ones by 13% in the median and were mostly too high, most of all in the magnets Fe and FeSn, at 1.7 and 2.6 times the measured."}, "notes": ["BoltzTraP2 interpolated the bands from 360 irreducible k-points. The sums over the Fermi surface are at 300 K, without spin–orbit coupling. The plasma frequency is Drude's, unscreened. All electrons are taken to have one mean free path λ, which isn't calculated. Correlations that make electrons heavier are left out.", "These are the figures of the magnetic order that is given, and can change much with that order."], "caution": "The crystal's structure or ground state is in some doubt; see the notes after the results.", "structure": {"cell": {"a": 3.356, "c": 17.892}, "sites": [["Sc", "1a", 0, 0, 0], ["Sc", "2g", 0, 0, 0.1898], ["Sc", "2g", 0, 0, 0.3825], ["Zr", "1d", 0.5, 0.5, 0.5], ["Al", "2h", 0.5, 0.5, 0.0947], ["Al", "2h", 0.5, 0.5, 0.286]], "relaxed_in": "r²SCAN", "starting_structure": "a calculated one from the Alexandria database"}, "values": {"plasma_frequency_eV": 2.87, "rms_fermi_velocity_1e5_m_per_s": 3.26, "resistivity_times_mean_free_path_1e-16_ohm_m2": 21.2, "lowest_plasma_frequency_eV": 1.75, "highest_plasma_frequency_eV": 3.3, "resistivity_times_mean_free_path_along_best_axis_1e-16_ohm_m2": 16.7, "resistivity_times_mean_free_path_along_worst_axis_1e-16_ohm_m2": 46.1}, "ground_state": {"method": "r²SCAN", "program": "dft", "energy_above_hull_meV_per_atom": 49, "magnetic_order": "antiferromagnetic", "kind_of_order_is_decided_in_this_method": false}, "notes_on_the_results": {"notes": ["The plasma frequency is 3.30 eV in the ab plane and 1.75 along c, with a root mean square of 2.87. On their own k-mesh, these sums have 0.60 states per eV and atom at the Fermi level.", "The resistivity times λ is 16.7 × 10⁻¹⁶ Ω m² in the ab plane and 46.1 along c, with a harmonic mean of 21.2.", "The remaining notes are on the crystal's structure and ground state.", "The magnetic order is undecided, since the lowest states are too close to rank with confidence. Only some starts reach its moments, and DFT often gives such a metal moments that the real one lacks, so this one's may not be real."]}, "run_times": {"this_property": ["r²SCAN single point with band energies, 7 runs (20 atoms, 256 k-points, spin-polarised): from 41 s (bands at 30 k-points) to 92 s (bands at 320 k-points) on 16 vCPUs (AMD EPYC), summing to 8.5 min.", "BoltzTraP2, band interpolation and Boltzmann transport, 4 runs (20 atoms, 20 bands): from 4 s (30 irreducible k-points) to 7 s (360 irreducible k-points) on 4 vCPUs (Intel Xeon), summing to 21 s.", "Together these used 2.3 vCPU-hours."]}}